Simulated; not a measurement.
{"formula": "Na4CuPu3S8", "space_group": "R-3m", "property": "Bader charges", "method": {"name": "r²SCAN, with Bader's analysis of the density", "program": "our DFT code", "known_error": "In our tests on over 100 crystals, our DFT code's and VASP's mean charges of an element differed by 0.01 e in the median, and by about 0.3 e at most, in perchlorates, where our DFT code's match a calculation with all the electrons."}, "notes": ["Sites are numbered by element in the order of the structure's list, and are given only where an element's atoms differ by 0.05 e or more.", "A Bader charge is not an oxidation state: in a salt it's usually smaller, and in an alloy it also counts how the atoms share the space.", "Our own script averages the atoms' charges, and gives any maximum of the density on a bond between two like atoms of a non-metal or metalloid to those atoms.", "Electrons between the atoms, as in an electride, count as an atom's unless the density has a maximum there.", "The values leave out spin–orbit coupling.", "The remaining notes are on the crystal's structure and ground state.", "A partly filled 5f shell has several states in r²SCAN, and a calculation can end in one that is up to 0.1 eV per atom above the lowest, with another gap and another ranking of the magnetic orders.", "r²SCAN puts the filled 5f levels of plutonium too high and the empty ones too low, which can close a gap, and then makes its magnetic order unreliable.", "r²SCAN can give a metal moments that are too large, or that the real one lacks, and can choose the wrong order."], "caution": "The crystal's structure or ground state is in some doubt; see the notes after the results.", "structure": {"cell": {"a": 7.902, "c": 19.728}, "sites": [["Na", "3a", 0, 0, 0], ["Na", "9e", 0.5, 0, 0], ["Cu", "3b", 0, 0, 0.5], ["Pu", "9d", 0.5, 0, 0.5], ["S", "6c", 0, 0, 0.2456], ["S", "18h", 0.1629, 0.8371, 0.5736]], "relaxed_in": "r²SCAN", "starting_structure": "a calculated one from the Alexandria database"}, "values": {"mean_charges_e": {"Na": 0.86, "Cu": 0.72, "Pu": 1.9, "S": -1.23}, "charges_of_unlike_sites_e": {"S1": -1.28, "S2": -1.22}, "mean_basin_volumes_Å3": {"Na": 9.3, "Cu": 13.2, "Pu": 19.2, "S": 30.9}}, "ground_state": {"method": "r²SCAN", "program": "our DFT code", "energy_above_hull_meV_per_atom": 72, "magnetic_order": "ferromagnetic", "kind_of_order_is_decided_in_this_method": false}, "notes_on_the_results": {"notes": ["The remaining notes are on the crystal's structure and ground state.", "The ground state's moments on plutonium are the spins alone, without the orbital moments that spin–orbit coupling brings. The real moments on plutonium, and their order, may be quite different, or they may vanish.", "The magnetic order is undecided, since the lowest states are too close to rank with confidence."]}, "run_times": {"this_property": ["Our DFT code, r²SCAN single point with Bader charges (16 atoms, 784 k-points, spin-polarised): 4.0 min on 16 vCPUs (Intel Xeon)."]}}